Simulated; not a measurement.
{"formula": "MgCdS2", "space_group": "P3m1", "property": "orbital make-up of the electronic states", "method": {"name": "r²SCAN, with Löwdin's projections of the states", "program": "our DFT code", "known_error": "In our tests on 61 crystals, our DFT code and VASP agreed within 0.05 eV on a centre and 1 point on a share nine times in ten, but another choice of orbitals often changes a share by 10 to 60% of itself, and typically moves a centre by 0.1 eV, or by 0.3 for an early metal's d and 0.7 for a metal's p."}, "notes": ["Our DFT code projects the states on free atoms' orbitals, made orthogonal by Löwdin's method, and our own script averages over energy, so counts and shares are approximate.", "A shell's centre is the mean energy of the middle 80% of its filled states, over all its element's atoms, and its marks are the means around their 10% and 90% points. Its count includes its share of the bonds, so a formally empty shell has one too.", "In our tests against measurement (in arXiv:1505.05245 and arXiv:2007.11150), r²SCAN put the d states of Zn and Cd 1.6 to 3.2 eV too high.", "Energies are from the valence-band top, and states are counted down to −17 eV. A shell may have gaps between its marks, so its centre is a mean and needn't be a level. Weight in a distant band can pull a mark far out, and the centre too.", "The shares of the highest filled and the lowest empty state are means over any states that are degenerate with them. Those within 0.3 eV can differ, since a flatter band nearby can outweigh that state.", "The remaining notes are on the crystal's structure and ground state.", "The gap in r²SCAN is typically 20 to 30% too narrow, by our tests."], "caution": "Some of these results are doubtful; see the notes after them.", "values": {"filled_shells": {"Cd 4d": {"electrons_per_atom": 10.0, "centre_eV": -7.62, "lower_mark_eV": -7.8, "upper_mark_eV": -7.2}, "S 3p": {"electrons_per_atom": 5.3, "centre_eV": -1.82, "lower_mark_eV": -4.0, "upper_mark_eV": -0.5}}, "shares_within_0.3_eV_of_the_valence_band_top_percent": {"S 3p": 95, "Cd 4d": 3, "the rest": 2}, "shares_within_0.3_eV_of_the_conduction_band_bottom_percent": {"S 3p": 13, "the rest": 87}, "shares_of_the_highest_filled_state_percent": {"S 3p": 95, "Cd 4d": 3, "the rest": 2}, "shares_of_the_lowest_empty_state_percent": {"S 3p": 7, "the rest": 93}}, "structure": {"cell": {"a": 3.899, "c": 6.571}, "sites": [["Mg", "1a", 0, 0, 0], ["Cd", "1b", "1/3", "2/3", 0.4708], ["S", "1b", "1/3", "2/3", 0.8431], ["S", "1c", "2/3", "1/3", 0.2771]], "relaxed_in": "r²SCAN", "starting_structure": "a calculated one from the Alexandria database"}, "ground_state": {"method": "r²SCAN", "program": "our DFT code", "energy_above_hull_meV_per_atom": 86, "magnetic_order": "none"}, "notes_on_the_results": {"notes": ["The rest of the states lies in shells that aren't named, such as most elements' outer s, or in no orbital, as between the atoms. At the conduction-band bottom it is so large that the named shells are a poor description. Most metals' empty p shells aren't projected on, so their neighbours' counts and shares take in part of that weight.", "The remaining notes are on the crystal's structure and ground state.", "Another structure of this formula, one built by analogy in space group P-4m2, lies 68 meV per atom below the crystal."]}, "run_times": {"this_property": ["Our DFT code, r²SCAN single point with density of states (4 atoms, 256 k-points, 2,304-point k-mesh for the density of states): 18 s on 4 vCPUs (Intel Xeon)."]}}